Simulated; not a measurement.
{"formula": "RbErO2", "space_group": "R-3m", "property": "infrared spectrum", "method": {"name": "r²SCAN, from the harmonic vibrations at Γ and the Born charges", "program": "our DFT code", "known_error": "In our tests of r²SCAN on 200 measured infrared and Raman lines of 41 crystals, half of the frequencies were within 1.6% and nine in ten within 7%, soft ones worst, but no intensity was compared with a measurement; none of those tests used our PAW files with 4f in the core."}, "notes": ["By symmetry, the optical modes are A1g + Eg, seen in Raman spectra alone; and 2A2u + 2Eu, seen in infrared spectra alone.", "Only a few kinds of bond are examined in naming a mode's motion, so it may also stretch others.", "The lines are at their harmonic, transverse frequencies. Stability away from Γ wasn't calculated. Intensities are areas, averaged over directions and for a mole of the formula as it's written. A relative one has the largest as 100, and is null where symmetry forbids the line. Brackets give the direction of the field that is absorbed. Only the main shares of the kinetic energy are given.", "The remaining notes are on the crystal's structure and ground state.", "Er is calculated as trivalent, with its 4f electrons held in the core, so their moment and levels are left out. Its PAW file is pslibrary's, regenerated with an added f projector that was set by agreement with VASP.", "The gap in r²SCAN is usually too narrow, but the 4f levels that are left out, above all Pr's and Tb's, can really lie inside a wide gap, and make the real one narrower still."], "values": {"infrared_active_lines": 4, "strongest_line_cm-1": 240, "its_intensity_km_per_mol": 1862, "total_intensity_km_per_mol": 2473, "highest_polar_longitudinal_frequency_cm-1": 507, "lines": [{"frequency_cm-1": 70, "symmetry": "Eu (⊥ c)", "relative_intensity": 0, "raman_active": false, "kinetic_energy": "Rb 69%, Er 29%"}, {"frequency_cm-1": 148, "symmetry": "A2u (∥ c)", "relative_intensity": 5, "raman_active": false, "kinetic_energy": "Rb 69%, Er 20%"}, {"frequency_cm-1": 240, "symmetry": "Eu (⊥ c)", "relative_intensity": 100, "raman_active": false, "kinetic_energy": "O 87%", "motion": "stretches Er–O"}, {"frequency_cm-1": 342, "symmetry": "A2u (∥ c)", "relative_intensity": 28, "raman_active": false, "kinetic_energy": "O 78%, Er 21%"}, {"frequency_cm-1": 371, "symmetry": "Eg", "relative_intensity": null, "raman_active": true, "kinetic_energy": "O 100%", "motion": "stretches Er–O"}, {"frequency_cm-1": 492, "symmetry": "A1g", "relative_intensity": null, "raman_active": true, "kinetic_energy": "O 100%"}]}, "structure": {"cell": {"a": 3.435, "c": 19.481}, "sites": [["Rb", "3a", 0, 0, 0], ["Er", "3b", 0, 0, 0.5], ["O", "6c", 0, 0, 0.2247]], "relaxed_in": "r²SCAN", "starting_structure": "a measured one from the Crystallography Open Database"}, "ground_state": {"method": "r²SCAN", "program": "our DFT code", "energy_above_hull_meV_per_atom": 0, "magnetic_order_without_4f_moments": "none"}, "notes_on_the_results": {"notes": ["The Born charges, as means over directions and each element's atoms, are 1.28 for Rb, 3.59 for Er and −2.43 for O. A line's dipole needn't follow from the mean Born charges, since their principal values run from 1.07 to 1.68 for Rb and from 2.51 to 4.12 for Er."]}, "run_times": {"this_property": ["Our DFT code, r²SCAN DFPT Γ-point phonons, permittivity and Born charges with their ground state (4 atoms, 196 k-points, 256-point k-mesh for the field's response in a reduced basis, 672-point k-mesh for the sum of the electric susceptibility): 1.9 min on 4 vCPUs (AMD EPYC)."]}}